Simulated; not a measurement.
{"formula": "Sc4GeN2S", "space_group": "P-6m2", "property": "plasma frequency and Fermi velocity", "method": {"name": "r²SCAN", "program": "The DFT code and BoltzTraP2 26.3.1", "known_error": "In our tests on 28 metals, its plasma frequencies missed the measured ones by 13% in the median and were mostly too high, most of all in the magnets Fe and FeSn, at 1.7 and 2.6 times the measured."}, "notes": ["BoltzTraP2 interpolated the bands from 400 irreducible k-points. The sums over the Fermi surface are at 300 K, without spin–orbit coupling. The plasma frequency is Drude's, unscreened. All electrons are taken to have one mean free path λ, which isn't calculated. Correlations that make electrons heavier are left out."], "structure": {"cell": {"a": 3.304, "c": 12.598}, "sites": [["Sc", "2g", 0, 0, 0.3599], ["Sc", "2h", "1/3", "2/3", 0.1693], ["Ge", "1a", 0, 0, 0], ["N", "2i", "2/3", "1/3", 0.2658], ["S", "1d", "1/3", "2/3", 0.5]], "relaxed_in": "r²SCAN", "starting_structure": "a calculated one from the Open Quantum Materials Database"}, "values": {"plasma_frequency_eV": 3.5, "rms_fermi_velocity_1e5_m_per_s": 4.89, "resistivity_times_mean_free_path_1e-16_ohm_m2": 20.2, "lowest_plasma_frequency_eV": 0.75, "highest_plasma_frequency_eV": 4.25, "resistivity_times_mean_free_path_along_best_axis_1e-16_ohm_m2": 13.7, "resistivity_times_mean_free_path_along_worst_axis_1e-16_ohm_m2": 353}, "ground_state": {"method": "r²SCAN", "program": "dft", "energy_above_hull_meV_per_atom": 91, "magnetic_order": "none"}, "notes_on_the_results": {"notes": ["The plasma frequency is 4.25 eV in the ab plane and 0.75 along c, with a root mean square of 3.50. On their own k-mesh, these sums have 0.29 states per eV and atom at the Fermi level.", "The resistivity times λ is 13.7 × 10⁻¹⁶ Ω m² in the ab plane and 353 along c, with a harmonic mean of 20.2."]}, "run_times": {"this_property": ["r²SCAN single point with band energies, 2 runs (8 atoms, 576 k-points): 18 s (bands at 72 k-points) and 22 s (bands at 176 k-points) on 4 vCPUs (AMD EPYC).", "r²SCAN single point with band energies, 3 runs (8 atoms, 576 k-points): from 9 s (bands at 400 k-points) to 16 s (bands at 320 k-points) on 16 vCPUs (AMD EPYC), summing to 39 s.", "BoltzTraP2, band interpolation and Boltzmann transport, 3 runs (8 atoms, 4 bands): from 4 s (176 irreducible k-points) to 7 s (400 irreducible k-points) on 4 vCPUs (AMD EPYC), summing to 16 s.", "Together these used 14 vCPU-minutes."]}}